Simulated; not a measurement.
{"property": "core-level binding energies and their shifts (XPS)", "surface": "bare Cu(111)", "species": "Ru(chd)(CO)3 (tricarbonyl(1,3-cyclohexadiene)ruthenium), after a reaction on the surface. It is split into C8H8O2Ru (bonded to the surface's Cu) and CO (bonded to the surface's Cu). Within the adsorbate 1 Ru–C bond opened.", "structure_from": "r²SCAN+rVV10 in our DFT code relaxed it, after a search with a learned potential. That search was for the whole adsorbate and met this product on the way, so other products may lie lower, and the barrier to it wasn't calculated. In that functional it lies at -1.91 eV from the clean slab and the free adsorbate.", "series": ["Core levels of the products of the adsorption of compounds of Ru on bare Cu(111), changing the ligands", "Core levels of the products of the adsorption of Ru(chd)(CO)3 on the close-packed faces of bare metals, changing the metal", "Core levels of the products of the adsorption of Ru(chd)(CO)3 on the metals, nitrides and oxides that meet in selective deposition, changing the surface"], "slab": "The slab was cut from the bulk crystal, with 4 atomic layers. The lowest 2 are held at the bulk's places. Here its cell has 64 Cu, Ru, 9 C, 8 H and 3 O in all, on 0.88 nm², which makes 1.14 of the added species per nm².", "definition": "A binding energy is the energy that takes one electron out of that atom's core shell, with the other electrons relaxed and the nuclei held, as in the main line of an X-ray photoelectron spectrum (XPS). It counts from the Fermi level. For a shift from a gas, the clean face's work function is added. A shift is this line less the other, so that a positive one is a higher binding energy. Its initial-state part is the change in the depth of the shell's Kohn–Sham level without a hole, and its final-state part is the rest, which is negative where the hole is better screened. Satellites, multiplets and vibrations are left out.", "method": "Plane-wave PAW DFT in VASP 6.6.1, in r²SCAN, RPBE and PBEsol, all on that one structure, with a cutoff of 450 eV, real-space projectors, Gaussian smearing of 0.15 eV, a shifted 4×4 mesh, and the Coulomb kernel cut off across the vacuum. The PAW files are Cu, Ru, C, H and O. Each energy is the difference of two self-consistent total energies, with and without the hole (ΔSCF). The hole is spherical and has no spin, and the rest of the core is frozen. The runs have no spin. The electron goes to the Fermi level. Our own classical correction, for a charge and its mirror image with the calculated dipole, takes out the repulsion of the hole's periodic images. Charges are Bader's, from critic2, and count the hole's own. They're only a rough guide to a shift, since a hole makes its atom's basin swell, and the border between two atoms of one element moves easily. So a species' gain of Bader electrons overstates what the hole draws from the slab, most of all where its atom is bonded to the surface. A bond here is a distance within about 0.4 Å of the sum of two covalent radii.", "scale": "The calculation gives only differences, so each functional is made to match one measured line of each element, which no shift depends on: Ru 3d5/2 at 280 eV from the Fermi level in ruthenium (as given by the X-Ray Data Booklet); C 1s at 290.84 eV in CH4 gas (as given by Wang and Chong, 2025); O 1s at 539.9 eV in H2O gas (as given by Ozaki et al., 2016); Cu 2p3/2 at 932.7 eV from the Fermi level in copper (as given by the X-Ray Data Booklet).", "known_errors": "Our lab check was on faces of metals, clean and with atoms or small molecules. r²SCAN missed 19 measured shifts of the substrate's own top atoms by 0.07 eV on average, or 20% of their mean size (RPBE by 0.06 eV and PBEsol by 0.06 eV), and by 0.1 at most, and had the right sign in 15 of the 15 of 0.2 eV or more. It missed 34 binding energies by 0.20 eV on average, or 0.05% (RPBE by 0.26 eV and PBEsol by 0.27 eV), and by 0.7 at most. In a change of those from one species or surface to another it missed by 0.29 eV, or 23% of the changes' mean size. That met our own marks. It had no case like this one, with such a species on this sort of substrate, so these values' errors may be larger. A transition metal's own line in a compound is less sure: r²SCAN missed 6 measured shifts of Ti, Cr, Fe and Co between gases by 0.45 eV on average, or 18% (HSE06 by 0.30 eV). The scale of Ru is set in a metallic crystal, and carries over to other materials less well. On such scales r²SCAN's binding energies of gases were off from measurements by -0.1 to +0.1 eV for Sn, -1.2 to -0.3 eV for Ti, -1.1 to -0.3 eV for Cr, +0.3 to +0.4 eV for Fe and +0.2 to +0.9 eV for Co (at most 0.3%), and no other element was tested. A distance between such a line and another element's has that error too, and shifts between like compounds should be surer. On the molecules by which we chose the PAW files, r²SCAN's shifts differed on average from those of all-electron PySCF, whose whole core relaxes, by 0.34 eV for Ru (5%; 3 molecules; 0.07 eV in the final-state part alone), 0.05 eV for C (1%; 10 molecules; 0.03 eV in the final-state part alone), 0.03 eV for O (2%; 8 molecules; 0.05 eV in the final-state part alone) and 0.09 eV for Cu (16%; 3 molecules; 0.10 eV in the final-state part alone). In tests on Al, Cu or Ru, a line moved by 0.02 eV on average and 0.07 at most with the holes twice as far apart, at the same coverage (6 holes, in PBEsol); by 0.01 eV on average and 0.02 at most with a finer k-mesh (6 holes, in PBEsol); by 0.04 eV on average and 0.14 at most with a cutoff of 600 eV and exact projectors (6 holes, in r²SCAN). At the top of a tall species the holes' distance moved one by 0.11 eV. No thicker slab of a metal was tested. No shift of a surface species from a free molecule was checked against measurements, and such a one also has the error of the face's vacuum level. The lines are for this coverage, and include the field of the species in the other cells. In three PBEsol tests outside metals, a quarter of the coverage moved a line by 0.14 to 0.37 eV, or 14 to 27% of the species' change to the vacuum level. A line also depends on its structure: bonds 0.02 Å shorter moved one molecule's Hf 4f by 0.22 eV.", "substrate": {"about": "Its own lines are of a hole in a supercell of 64 atoms of the bulk crystal, at the slab's calculated lattice. The scales' crystals have lattices of their own, so even a pure metal's line can differ a little from the one that sets its scale.", "binding_energy_eV": {"Cu 2p3/2": {"r²SCAN": 932.8, "RPBE": 932.81, "PBEsol": 932.81}}, "clean_face's_work_function_eV": {"r²SCAN": 4.85, "RPBE": 4.61, "PBEsol": 4.92}, "work_function_with_the_species_in_r²SCAN_eV": 4.16}, "lines": [{"line": "Ru 3d5/2", "atom": "Ru1", "which_is": "Ru in C8H8O2Ru, bonded to 6 C, and to 3 Cu of the surface", "atoms_like_it_with_itself": 1, "bond_lengths_ang": {"C": [1.9, 1.91, 2.18, 2.21, 2.23, 2.31], "surface Cu": [2.59, 2.64, 2.66]}, "height_over_the_clean_face's_outermost_heavy_atom_ang": 2.2, "binding_energy_eV": {"r²SCAN": 280.5, "RPBE": 280.46, "PBEsol": 280.39}, "shifts": [{"from": "free Ru(chd)(CO)3's Ru bonded to 7 C", "eV": {"r²SCAN": -2.06, "RPBE": -2.15, "PBEsol": -1.92}, "initial-state_part_in_r²SCAN_eV": 0.35, "final-state_part_in_r²SCAN_eV": -2.41}], "in_r²SCAN": {"bader_charge_without_and_with_the_hole_e": [0.5, 0.15], "species'_gain_of_bader_electrons_with_the_hole": 0.93, "correction_for_the_hole's_images_already_included_eV": -0.01}}, {"line": "C 1s", "atom": "C2", "which_is": "C in CO, bonded to O, and to 3 Cu of the surface", "atoms_like_it_with_itself": 1, "bond_lengths_ang": {"O": [1.17], "surface Cu": [2.01, 2.02, 2.03]}, "height_over_the_clean_face's_outermost_heavy_atom_ang": 1.5, "binding_energy_eV": {"r²SCAN": 285.63, "RPBE": 285.54, "PBEsol": 285.77}, "shifts": [{"from": "free Ru(chd)(CO)3's C bonded to O and Ru", "eV": {"r²SCAN": -2.57, "RPBE": -2.59, "PBEsol": -2.34}, "initial-state_part_in_r²SCAN_eV": 0.74, "final-state_part_in_r²SCAN_eV": -3.31}], "in_r²SCAN": {"bader_charge_without_and_with_the_hole_e": [0.7, 0.0], "species'_gain_of_bader_electrons_with_the_hole": 1.19, "correction_for_the_hole's_images_already_included_eV": 0.0}}, {"line": "O 1s", "atom": "O3", "which_is": "O in CO, bonded to C", "atoms_like_it_with_itself": 1, "bond_lengths_ang": {"C": [1.17]}, "height_over_the_clean_face's_outermost_heavy_atom_ang": 2.6, "binding_energy_eV": {"r²SCAN": 531.39, "RPBE": 531.37, "PBEsol": 531.47}, "shifts": [{"from": "free Ru(chd)(CO)3's O bonded to C", "eV": {"r²SCAN": -2.94, "RPBE": -3.02, "PBEsol": -2.8}, "initial-state_part_in_r²SCAN_eV": 0.33, "final-state_part_in_r²SCAN_eV": -3.27}], "in_r²SCAN": {"bader_charge_without_and_with_the_hole_e": [-1.1, -0.74], "species'_gain_of_bader_electrons_with_the_hole": 1.02, "correction_for_the_hole's_images_already_included_eV": 0.0}}, {"line": "C 1s", "atom": "C4", "which_is": "C in C8H8O2Ru, bonded to O and Ru, and to Cu of the surface", "atoms_like_it_with_itself": 2, "bond_lengths_ang": {"O": [1.16], "Ru": [1.91], "surface Cu": [2.21]}, "height_over_the_clean_face's_outermost_heavy_atom_ang": 2.3, "binding_energy_eV": {"r²SCAN": 286.08, "RPBE": 285.95, "PBEsol": 286.15}, "shifts": [{"from": "free Ru(chd)(CO)3's C bonded to O and Ru", "eV": {"r²SCAN": -2.11, "RPBE": -2.18, "PBEsol": -1.97}, "initial-state_part_in_r²SCAN_eV": 0.56, "final-state_part_in_r²SCAN_eV": -2.67}], "in_r²SCAN": {"bader_charge_without_and_with_the_hole_e": [0.85, 0.18], "species'_gain_of_bader_electrons_with_the_hole": 0.93, "correction_for_the_hole's_images_already_included_eV": -0.01}}, {"line": "C 1s", "atom": "C5", "which_is": "C in C8H8O2Ru, bonded to H, 2 C and Ru", "atoms_like_it_with_itself": 4, "bond_lengths_ang": {"H": [1.09], "C": [1.42, 1.51], "Ru": [2.31]}, "height_over_the_clean_face's_outermost_heavy_atom_ang": 3.0, "binding_energy_eV": {"r²SCAN": 283.91, "RPBE": 283.94, "PBEsol": 284.03}, "shifts": [{"from": "free Ru(chd)(CO)3's C bonded to H, 2 C and Ru (the mean of 2 such atoms, at 290.13 eV in r²SCAN)", "eV": {"r²SCAN": -1.37, "RPBE": -1.51, "PBEsol": -1.35}, "initial-state_part_in_r²SCAN_eV": 0.82, "final-state_part_in_r²SCAN_eV": -2.19}], "in_r²SCAN": {"bader_charge_without_and_with_the_hole_e": [-0.14, -1.17], "species'_gain_of_bader_electrons_with_the_hole": 0.73, "range_of_the_like_atoms'_initial-state_shifts_from_this_one_eV": [0.0, 0.29], "correction_for_the_hole's_images_already_included_eV": -0.03}}, {"line": "C 1s", "atom": "C6", "which_is": "C in C8H8O2Ru, bonded to 2 H and 2 C", "atoms_like_it_with_itself": 2, "bond_lengths_ang": {"H": [1.09, 1.1], "C": [1.51, 1.53]}, "height_over_the_clean_face's_outermost_heavy_atom_ang": 5.0, "doubt": "With a hole in every cell the work function is under 2 eV, so the species probably draws too many electrons. In one such test, putting the holes twice as far apart cut those by 30%, and the line by 0.11 eV. The hole draws much of an electron from the slab, although it lies over 4 Å above the surface. That state may be weak in a spectrum, whose main line would then lie higher.", "binding_energy_eV": {"r²SCAN": 284.88, "RPBE": 284.93, "PBEsol": 284.91}, "shifts": [{"from": "free Ru(chd)(CO)3's C bonded to 2 H and 2 C", "eV": {"r²SCAN": -0.87, "RPBE": -0.99, "PBEsol": -0.83}, "initial-state_part_in_r²SCAN_eV": 0.62, "final-state_part_in_r²SCAN_eV": -1.49}], "in_r²SCAN": {"bader_charge_without_and_with_the_hole_e": [0.03, -1.07], "species'_gain_of_bader_electrons_with_the_hole": 0.77, "correction_for_the_hole's_images_already_included_eV": -0.24}}, {"line": "O 1s", "atom": "O7", "which_is": "O in C8H8O2Ru, bonded to C", "atoms_like_it_with_itself": 2, "bond_lengths_ang": {"C": [1.16]}, "height_over_the_clean_face's_outermost_heavy_atom_ang": 2.8, "binding_energy_eV": {"r²SCAN": 532.03, "RPBE": 531.98, "PBEsol": 532.06}, "shifts": [{"from": "free Ru(chd)(CO)3's O bonded to C", "eV": {"r²SCAN": -2.3, "RPBE": -2.41, "PBEsol": -2.22}, "initial-state_part_in_r²SCAN_eV": 0.14, "final-state_part_in_r²SCAN_eV": -2.44}], "in_r²SCAN": {"bader_charge_without_and_with_the_hole_e": [-1.17, -0.75], "species'_gain_of_bader_electrons_with_the_hole": 0.79, "correction_for_the_hole's_images_already_included_eV": -0.02}}, {"line": "Cu 2p3/2", "atom": "Cu8", "which_is": "surface Cu bonded to 9 Cu, and to C and Ru of the species", "atoms_like_it_with_itself": 2, "bond_lengths_ang": {"Cu": "2.50 to 2.59", "species C": [2.21], "species Ru": [2.66]}, "height_over_the_clean_face's_outermost_heavy_atom_ang": 0.1, "binding_energy_eV": {"r²SCAN": 932.83, "RPBE": 932.82, "PBEsol": 932.83}, "shifts": [{"from": "the substrate's own line", "eV": {"r²SCAN": 0.02, "RPBE": 0.01, "PBEsol": 0.02}, "initial-state_part_in_r²SCAN_eV": 0.02, "final-state_part_in_r²SCAN_eV": 0.0}], "in_r²SCAN": {"bader_charge_without_and_with_the_hole_e": [0.07, 0.58], "range_of_the_like_atoms'_initial-state_shifts_from_this_one_eV": [0.0, 0.07], "correction_for_the_hole's_images_already_included_eV": 0.0}}, {"line": "Cu 2p3/2", "atom": "Cu9", "which_is": "surface Cu bonded to 9 Cu, and to C of the species", "atoms_like_it_with_itself": 3, "bond_lengths_ang": {"Cu": "2.50 to 2.56", "species C": [2.02]}, "height_over_the_clean_face's_outermost_heavy_atom_ang": 0.1, "binding_energy_eV": {"r²SCAN": 933.01, "RPBE": 933.01, "PBEsol": 933.02}, "shifts": [{"from": "the substrate's own line", "eV": {"r²SCAN": 0.21, "RPBE": 0.2, "PBEsol": 0.21}, "initial-state_part_in_r²SCAN_eV": 0.28, "final-state_part_in_r²SCAN_eV": -0.07}], "in_r²SCAN": {"bader_charge_without_and_with_the_hole_e": [0.1, 0.56], "range_of_the_like_atoms'_initial-state_shifts_from_this_one_eV": [-0.03, 0.05], "correction_for_the_hole's_images_already_included_eV": 0.0}}, {"line": "Cu 2p3/2", "atom": "Cu10", "which_is": "surface Cu bonded to 9 Cu, and to Ru of the species", "atoms_like_it_with_itself": 1, "bond_lengths_ang": {"Cu": "2.45 to 2.59", "species Ru": [2.59]}, "height_over_the_clean_face's_outermost_heavy_atom_ang": 0.0, "binding_energy_eV": {"r²SCAN": 932.64, "RPBE": 932.64, "PBEsol": 932.64}, "shifts": [{"from": "the substrate's own line", "eV": {"r²SCAN": -0.16, "RPBE": -0.17, "PBEsol": -0.17}, "initial-state_part_in_r²SCAN_eV": -0.16, "final-state_part_in_r²SCAN_eV": 0.0}], "in_r²SCAN": {"bader_charge_without_and_with_the_hole_e": [-0.06, 0.44], "correction_for_the_hole's_images_already_included_eV": 0.0}}], "agreement_of_the_functionals": {"shifts_whose_sign_they_agree_on": 9, "shifts_whose_sign_they_disagree_on": 0, "other_shifts_within_0.1_eV_of_zero_in_one_or_more": 1, "their_mean_span": "0.14 eV, or 10% of the shifts' mean size"}, "clean_face's_top_atoms'_binding_energies_in_r²SCAN_eV": ["Cu bonded to 9 Cu, 0.0 Å deep: 932.48", "Cu bonded to 12 Cu, 2.0 Å deep: 932.77"], "structure": {"about": "In Å, with z along the outward normal. The atoms with lines are numbered, and the rest of the species and the slab's nearest atoms follow.", "cell_ang": [[10.07, 0.0, 0.0], [-5.035, 8.721, 0.0], [0.0, 0.0, 23.0]], "atoms": ["Ru1 0.00 0.00 0.00", "C2 -3.62 -2.33 -0.74", "O3 -3.63 -2.33 0.43", "C4 0.29 -1.88 0.07", "C5 -0.76 2.02 0.82", "C6 0.50 1.17 2.82", "O7 2.81 0.91 0.58", "Cu8 0.17 -1.61 -2.12", "Cu9 -4.85 -1.57 -2.15", "Cu10 -1.13 0.63 -2.25", "C 0.13 2.40 1.97", "C -1.75 1.01 0.94", "C -1.37 -0.14 1.69", "C -0.04 -0.10 2.21", "H 0.08 1.26 3.83", "H 1.58 1.10 2.94", "H -0.40 3.15 2.58", "H 1.02 2.89 1.59", "H -0.98 2.83 0.12", "H -2.69 1.05 0.41", "H -2.02 -1.00 1.77", "H 0.35 -1.02 2.63", "C 1.81 0.58 0.08", "O 0.46 -2.92 0.57", "Cu -3.60 -3.76 -2.15", "Cu -2.34 -1.55 -2.11", "Cu 1.46 0.63 -2.10", "Cu -2.32 1.33 -4.27", "Cu -1.08 -0.87 -4.22", "Cu -3.61 0.64 -2.24", "Cu 0.20 1.32 -4.24", "Cu -2.36 2.80 -2.25", "Cu -7.35 -1.59 -2.24", "Cu -6.09 0.61 -2.23", "Cu -1.07 -3.78 -2.24", "Cu 0.17 2.78 -2.20", "Cu 1.45 -3.77 -2.23", "Cu -6.09 -0.86 -4.24", "Cu 0.19 -3.02 -4.23", "Cu -6.13 -3.77 -2.23", "Cu -3.57 -0.86 -4.24", "Cu -4.84 -3.03 -4.26", "Cu 1.44 -0.84 -4.22", "Cu -2.33 -5.91 -2.23", "Cu -1.06 3.49 -4.25", "Cu -2.33 -3.02 -4.24", "Cu -4.85 1.33 -4.26", "Cu -7.36 -3.03 -4.26"]}, "run_times": ["the ground state of a slab in VASP, in PBEsol and then RPBE and then r²SCAN (85 atoms): 1,917 s on 16 vCPUs (Intel Xeon).", "a core hole of a slab in VASP, in PBEsol and then RPBE and then r²SCAN, 10 runs (85 atoms): 1,521 to 3,854 s each on 16 vCPUs (AMD EPYC, Intel Xeon)."]}